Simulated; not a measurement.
{"formula": "La2AgZn4Ge3", "space_group": "P-4m2", "property": "plasma frequency and Fermi velocity", "method": {"name": "r²SCAN", "program": "The DFT code and BoltzTraP2 26.3.1", "known_error": "In our tests on 28 metals, its plasma frequencies missed the measured ones by 13% in the median and were mostly too high, most of all in the magnets Fe and FeSn, at 1.7 and 2.6 times the measured."}, "notes": ["BoltzTraP2 interpolated the bands from 660 irreducible k-points. The sums over the Fermi surface are at 300 K, without spin–orbit coupling. The plasma frequency is Drude's, unscreened. All electrons are taken to have one mean free path λ, which isn't calculated. Correlations that make electrons heavier are left out."], "structure": {"cell": {"a": 4.321, "c": 10.58}, "sites": [["La", "2g", 0, 0.5, 0.2521], ["Ag", "1a", 0, 0, 0], ["Zn", "1c", 0.5, 0.5, 0.5], ["Zn", "1d", 0, 0, 0.5], ["Zn", "2g", 0, 0.5, 0.8685], ["Ge", "1b", 0.5, 0.5, 0], ["Ge", "2g", 0, 0.5, 0.6354]], "relaxed_in": "r²SCAN", "starting_structure": "a calculated one from the Alexandria database"}, "values": {"plasma_frequency_eV": 2.89, "rms_fermi_velocity_1e5_m_per_s": 5.77, "resistivity_times_mean_free_path_1e-16_ohm_m2": 37.4, "lowest_plasma_frequency_eV": 1.23, "highest_plasma_frequency_eV": 3.43, "resistivity_times_mean_free_path_along_best_axis_1e-16_ohm_m2": 27.4, "resistivity_times_mean_free_path_along_worst_axis_1e-16_ohm_m2": 139}, "ground_state": {"method": "r²SCAN", "program": "dft", "energy_above_hull_meV_per_atom": 26, "magnetic_order": "none"}, "notes_on_the_results": {"notes": ["The plasma frequency is 3.43 eV in the ab plane and 1.23 along c, with a root mean square of 2.89. On their own k-mesh, these sums have 0.19 states per eV and atom at the Fermi level.", "The resistivity times λ is 27.4 × 10⁻¹⁶ Ω m² in the ab plane and 139 along c, with a harmonic mean of 37.4."]}, "run_times": {"this_property": ["r²SCAN single point with band energies (10 atoms, 256 k-points, bands at 50 k-points): 21 s on 4 vCPUs (AMD EPYC).", "r²SCAN single point with band energies, 6 runs (10 atoms, 256 k-points): from 12 s (bands at 115 k-points) to 33 s (bands at 320 k-points) on 16 vCPUs (AMD EPYC), summing to 2.5 min.", "BoltzTraP2, band interpolation and Boltzmann transport, 4 runs (10 atoms, 4 bands): from 4 s (50 irreducible k-points) to 6 s (660 irreducible k-points) on 4 vCPUs (AMD EPYC), summing to 18 s.", "Together these used 42 vCPU-minutes."]}}